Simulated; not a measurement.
{"formula": "Li23Sr6", "space_group": "Fm-3m", "property": "surface energy and work function", "of": {"face": "(1 1 0)", "terminations": ["half a plane of Li, with 2 Sr at 0.64 Å beneath it as cut", "half a plane of Li, with Li11Sr2 at 1.53 Å beneath it as cut"]}, "method": {"name": "r²SCAN on a slab", "program": "dft", "known_error": "In our r²SCAN tests, work functions were 0.2 eV too low on average and up to 0.7 (37 faces of 16 crystals), and five elements' mean surface energies within 21% of measurement; compounds' are untested."}, "notes": ["The surface stress is rough: in our test on one face of a metal, it went from 0.8 to 1.9 N/m with the mesh and the thickness.", "The cut leaves half of one plane on each side, and a face that ends in a whole plane can have very different values.", "The cut breaks 15.9 Li–Li (3.06 to 3.27 Å), 14.6 Li–Sr (3.64 to 3.79 Å) and 3.8 Sr–Sr (4.35 Å) bonds per nm², for the two new faces together.", "The slab's two sides differ, so its energy and stress are their means, and any pair of numbers is in the order of the terminations.", "The slab is bare and stoichiometric. A learned potential (PET-OMat) chose its cut and starting positions, from which r²SCAN relaxed it, with its middle held. A reconstruction may have been missed, and no other thickness was tried."], "values": {"mean_surface_energy_J_per_m2": 0.46, "work_function_eV": [2.85, 2.92], "mean_tensile_surface_stress_averaged_over_directions_N_per_m": 0.1, "outer_atoms_move_out_from_slab_middle_A": [{"Li": 0.0}, {"Li": 0.04}]}, "structure": {"cell": {"a": 14.932}, "sites": [["Li", "4a", 0, 0, 0], ["Li", "24d", 0, 0.25, 0.25], ["Li", "32f", 0.1213, 0.1213, 0.1213], ["Li", "32f", 0.3226, 0.3226, 0.3226], ["Sr", "24e", 0.2941, 0, 0]], "relaxed_in": "r²SCAN", "starting_structure": "a measured one from the Crystallography Open Database", "slab": {"atoms": 58, "thickness_A": 10.6, "surface_cell": {"a": 10.56, "b": 14.93, "gamma": 90.0}}}, "ground_state": {"method": "r²SCAN", "program": "dft", "energy_above_hull_meV_per_atom": 0, "magnetic_order": "none"}, "notes_on_the_results": {"notes": ["Another cut of this face gives 0.46 J/m², as the mean of its two sides.", "Another cut of this face gives 0.51 J/m²."]}, "run_times": {"this_property": ["The learned potential PET-OMat, first guess at the structure, which DFT may not use (29 atoms): 8 s on 4 vCPUs (Intel Xeon).", "The learned potential PET-OMat, screening and relaxations of candidate slabs, 4 runs: from 53 s (at most 112 atoms, 1 face) to 3.8 min (at most 200 atoms, 4 faces) on 16 vCPUs (AMD EPYC), summing to 8.2 min.", "r²SCAN relaxation in a fixed cell, 7 runs (58 atoms, cell with vacuum): from 27 s to 64 s (both of those: 16 k-points, 4 steps) on 16 vCPUs, summing to 5.2 min.", "r²SCAN single point, 10 runs: from 25 s (58 atoms, 36 k-points, cell with vacuum) to 84 s (29 atoms, 312 k-points) on 16 vCPUs, summing to 8.1 min.", "Together these used 5.7 vCPU-hours.", "These runs were for 7 cuts of its faces together."]}}